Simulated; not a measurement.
{"step": "Ru(CH3C(CH)C(CH2)CH3)* → Ru* + CH3C(CH)C(CH2)CH3*", "face": "Ru(10-11)", "about": "Part of a network of reactions for the thermal atomic layer deposition of Ru on itself. The slab was cut from the crystal at rev-vdW-DF2's lattice (a = 2.711, c = 4.276 Å), and is 6.5 Å thick, with its lowest 50% of atoms held. In rev-vdW-DF2 its surface energy is 10% above that of the lowest face that was tried, (0001). In rev-vdW-DF2's tests of this slab with Cl, CO and an adatom, a finer k-mesh than the energies' moved an energy of adsorption by up to 0.02 eV (1.0%), a wider cell (where the site was the same) by 0.008 eV (0.4%), and more held layers by 0.09 eV (4.8%), where the percentages are of those energies' mean size.", "method": "Plane-wave PAW DFT in our DFT code. rev-vdW-DF2 made the structures and vibrations, from starts that learned potentials proposed, and r²SCAN+rVV10, optB88-vdW and RPBE are single points on those structures. optB88-vdW is close kin to rev-vdW-DF2, so their agreement shows little, and RPBE has no dispersion, so it binds large fragments too weakly. A star marks what is adsorbed. Each fragment is alone in its cell on a clean face, where a film that grows is crowded and rough. Energies are electronic, with no zero-point energy unless they say so. The slab is Ru56, with its lowest 28 atoms held, in a cell of 0.93 nm² by 25 Å, with a dipole correction. Its k-mesh is 2×2 shifted for structures and 3×3 for energies, which are extrapolated from a Gaussian smearing of 0.2 eV. Each energy had a search for lower electronic states. rev-vdW-DF2's also tested for a magnet, and the other methods have spin only where it found one. Wavenumbers are with the slab held still, so by the reduced mass the stretch of a bond to one of its atoms is too low, by up to about half where that atom is much the lighter. Reactants and products are each at their lowest found, and apart, from runs that aren't among those timed here. Atoms count as bonded within 1.22 times the sum of their covalent radii plus 0.1 Å, and hollows of different stacking aren't told apart.", "search": "The learned potential PET-MAD began 32 scans, and refined the lowest, which it also tried at 24 other places. Another learned potential climbed from 32 copies of the lowest tops. DFT tried 4 of the lowest paths, and a lower one may exist. Moves between sites and conformers are taken to be faster than the step. One calculator jumped between all these structures, which is the likely cause of any warning on its trajectory's energy.", "known_errors": ["Against 15 barriers of small molecules on Ru, Rh, Ir and NiAl, derived from measurements (three are those of functionals that match molecular beams, one of them RPBE), the mean absolute error was 0.41 eV (46% of the mean size) in rev-vdW-DF2, 0.50 (55%) in r²SCAN+rVV10, 0.35 (39%) in optB88-vdW and 0.16 (18%) in RPBE. On average rev-vdW-DF2 put the 7 from the gas 0.56 eV (77%) too low, the 5 splittings on the surface 0.29 eV (31%) too low and the 3 recombinations 0.28 eV (22%) too high. In rev-vdW-DF2, 29 differences between them of over 0.2 eV (0.87 on average) were 58% off, and 86% had the right sign. So rev-vdW-DF2 missed our pass mark (0.2 eV and 25%, with differences under 50% off and 85% right in sign). RPBE met it. Trends between faces are barely tested. No measured case had a halogen, a precursor or a large ligand, or was on Mo or a silicide.", "In all 26 whole reactions that were checked against tabulated enthalpies (of metal halides, carbonyls and RuO₄), all four methods put the way from the gaseous precursor to the film too far uphill, by a mean 1.6 to 1.9 eV a molecule (47% to 57% of the mean size). Their spread doesn't show this error, and how it's shared among the steps is unknown.", "A random 162 steps were searched again on PET-MAD alone, about three times as hard and from another seed. In rev-vdW-DF2 its top was over 0.1 eV lower (about 14% of a typical barrier) in 24, and that much higher in 11. Only 10 of the lower ones were converged saddles that lead to the products, and those were at most 0.5 eV lower.", "As a test of the program alone, VASP made r²SCAN+rVV10 single points on the same structures for 1099 steps of smaller fragments without spin. Its barriers differed from our DFT code's by a mean 0.004 eV (0.6% of their mean size), and by at most 0.03."], "outcome": "The top is a saddle that was converged on DFT's forces, with a negative curvature along its mode. DFT relaxations from its two sides gave the structures before and after it. Those could stop at 0.05 eV/Å, so either may be a shelf and no true minimum.", "top_above_the_reactants_eV": {"rev-vdW-DF2": 0.36, "r²SCAN+rVV10": 0.41, "optB88-vdW": 0.4, "RPBE": 0.54, "range": "0.18 eV, 42% of their mean size (0.05 eV without RPBE)"}, "reaction_energy_eV": {"rev-vdW-DF2": -0.29, "r²SCAN+rVV10": -0.31, "optB88-vdW": -0.21, "RPBE": -0.09, "range": "0.22 eV, 98% of their mean size (0.10 eV without RPBE)", "signs": "agree"}, "rates": {"about": "By transition-state theory, at kT/h over the highest in free energy of the top and the two sides, with no tunnelling, diffusion or count of equivalent paths. Where two fragments meet, a constant is per site, and is to be multiplied by both coverages. The adsorbate's atoms vibrate harmonically on a rigid slab, with imaginary modes and those under 50 cm⁻¹ raised to that, which understates the entropy of what is loosely bound.", "°C": [200, 300, 400], "forward": {"rev-vdW-DF2_zero_point_change_to_the_top_eV": -0.04, "rev-vdW-DF2_prefactor_over_the_top_at_300_°C_per_s": "2.0e+12", "log10_rate_constant_per_s": {"rev-vdW-DF2": [8.9, 9.5, 9.9], "r²SCAN+rVV10": [8.3, 9.0, 9.5], "optB88-vdW": [8.4, 9.1, 9.6], "RPBE": [6.9, 7.9, 8.5], "range": [2.0, 1.6, 1.4], "range_without_RPBE": [0.6, 0.5, 0.4]}}, "backward": {"rev-vdW-DF2_zero_point_change_to_the_top_eV": -0.01, "rev-vdW-DF2_prefactor_over_the_top_at_300_°C_per_s": "2.3e+12", "log10_rate_constant_per_s": {"rev-vdW-DF2": [5.6, 6.8, 7.6], "r²SCAN+rVV10": [4.8, 6.2, 7.1], "optB88-vdW": [6.0, 7.1, 7.9], "RPBE": [5.8, 6.9, 7.7], "range": [1.2, 0.9, 0.8], "range_without_RPBE": [1.2, 0.9, 0.8]}}}, "in_rev-vdW-DF2": {"apart": {"Ru(CH3C(CH)C(CH2)CH3)*": "Ru to 4 Ru; C to 3 Ru; H to 1 Ru; C to 1 Ru", "Ru*": "Ru to 4 Ru", "CH3C(CH)C(CH2)CH3*": "C to 3 Ru; C to 1 Ru (×2); C to 2 Ru; H to 1 Ru"}, "along_the_path": {"before": {"eV_against_the_top_on_the_structures_mesh": -0.04, "parting_Ru1–C10_Å": 2.06, "bonded": "Ru to 4 Ru; C to 3 Ru; C to 1 Ru (×2)"}, "top": {"eV_against_the_top_on_the_structures_mesh": 0.0, "parting_Ru1–C10_Å": 2.18, "bonded": "Ru to 4 Ru; C to 3 Ru; C to 1 Ru (×3)"}, "after": {"eV_against_the_top_on_the_structures_mesh": -0.22, "parting_Ru1–C10_Å": 3.36, "bonded": "Ru to 4 Ru; C to 3 Ru; C to 1 Ru (×2)"}}, "at_the_top": {"bonds_to_the_slab_Å": {"Ru1–Ru(s)": [2.47, 2.53, 2.54, 2.58], "C2–Ru(s)": [2.05, 2.13, 2.26], "C4–Ru(s)": [2.23], "C9–Ru(s)": [2.24], "C10–Ru(s)": [2.5]}, "own_bonds_Å": {"C2–H3": 1.15, "C2–C4": 1.44, "C4–C5": 1.51, "C4–C9": 1.48, "Ru1–C10": 2.18, "C9–C10": 1.46, "Ru1–H12": 1.87, "C10–H12": 1.19, "C9–C13": 1.52}, "bader_charge_e": -0.56, "bader_charges_e": {"Ru1": 0.09, "C2": -0.41, "C4": -0.07, "C5": 0.03, "C9": -0.08, "C10": -0.23, "C13": 0.02}, "work_function_eV": {"clean": 5.2, "with_it": 4.18}, "d_band_centre_of_the_bonded_atoms_when_clean_eV": -1.38, "largest_move_of_a_slab_atom_Å": 0.14, "wavenumbers_cm-1": "49i 94 126 132 151 156 198 215 228 247 266 292 313 401 458 501 528 551 670 693 726 902 960 963 979 993 1036 1110 1142 1179 1273 1296 1346 1353 1359 1413 1419 1428 1437 2050 2471 2888 2903 2968 2982 3005 3012 3016", "structure_Å": "Ru1 0.00 0.00 1.54; C2 1.79 2.63 1.32; H3 1.19 3.53 1.72; C4 2.91 2.24 2.13; C5 3.46 3.17 3.19; H6 4.56 3.13 3.22; H7 3.09 2.88 4.19; H8 3.17 4.21 2.99; C9 3.21 0.79 2.22; C10 2.06 -0.12 2.24; H11 2.30 -1.12 2.60; H12 1.20 0.32 2.93; C13 4.44 0.38 3.00; H14 4.29 0.58 4.08; H15 5.33 0.92 2.67; H16 4.63 -0.70 2.88; Ru(s) 1.16 1.47 -0.25; Ru(s) 1.16 -1.34 -0.28; Ru(s) -1.45 1.45 0.06; Ru(s) -1.45 -1.36 0.07; Ru(s) 1.19 4.14 -0.24; Ru(s) 3.48 2.79 0.04; Ru(s) 3.39 0.00 0.13"}}, "run_times": ["a search for a fragment's poses with the learned potential PET-MAD (72 atoms): 1,182 s on 16 vCPUs (Intel Xeon).", "a search for a step's saddles with the learned potential PET-MAD (72 atoms): 1,459 s on 16 vCPUs (Intel Xeon).", "rev-vdW-DF2 search for a saddle and its ends in our DFT code, with the learned potential PET-MAD choosing the steps, 2 runs (72 atoms): 1,438 to 2,031 s each on 16 vCPUs (Intel Xeon).", "rev-vdW-DF2 relaxation of a slab in our DFT code (56 atoms): 27 s on 16 vCPUs (AMD EPYC).", "rev-vdW-DF2 single point on a slab in our DFT code, with a search for lower electronic states, 3 runs (56 to 72 atoms): 19 to 386 s each on 16 vCPUs (AMD EPYC).", "r²SCAN+rVV10 single point on a slab in our DFT code, with a search for lower electronic states, 2 runs (56 to 72 atoms): 107 to 173 s each on 16 vCPUs (AMD EPYC).", "optB88-vdW single point on a slab in our DFT code, with a search for lower electronic states, 2 runs (56 to 72 atoms): 61 to 68 s each on 16 vCPUs (Intel Xeon).", "RPBE single point on a slab in our DFT code, with a search for lower electronic states, 2 runs (56 to 72 atoms): 29 to 35 s each on 16 vCPUs (AMD EPYC).", "searches for saddles and their ends with a learned potential, and not DFT (72 atoms): 17 s on one shared H100.", "rev-vdW-DF2 force constants of an adsorbate by finite differences in our DFT code, 3 runs (72 atoms): 319 to 439 s each on 16 vCPUs (AMD EPYC)."]}